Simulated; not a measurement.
{"formula": "Y2NiMnO6", "space_group": "C2/m", "property": "magnetic ordering temperature, exchange couplings and magnons", "method": {"name": "r²SCAN+U (U = 2.4 eV on Ni and 1.7 eV on Mn) fit to collinear orders' energies, with a classical Monte Carlo", "program": "The DFT code and UppASD 6.0.2", "known_error": "On oxides and fluorides with a U it was mostly too low, and came within a quarter of the measured ordering temperature for 7 of 9 in our first test but only 1 of 11 in a second, where it gave 0.1 to 2 times the measured one, and it was far too high for a ferromagnetic iodide."}, "notes": ["The couplings are from the energies of collinear orders, with the relaxed crystal held. 22 runs were made, in cells of up to 20 atoms. The k-meshes have 36 to 72 points.", "The Curie–Weiss temperature is much rougher than an ordering temperature, and can have the wrong sign where couplings compete.", "A coupling's neighbours are the number of such pairs that an atom of its first site has, on average.", "With a U the couplings and magnons may still be too strong. Classical spins order too low, which can hide that in the temperature.", "The remaining notes are on the crystal's structure and ground state.", "In our tests on oxides, the gap in r²SCAN with a U missed measured ones by 0.5 eV on average, and was about as often too wide as too narrow.", "r²SCAN+U can choose the wrong magnetic order, or give one to a crystal that really has none."], "caution": "The crystal's structure or ground state is in some doubt; see the notes after the results.", "structure": {"cell": {"a": 9.28, "b": 5.295, "c": 5.368, "beta": 124.45}, "sites": [["Y", "4i", 0.2493, 0, 0.7291], ["Ni", "2a", 0, 0, 0], ["Mn", "2d", 0, 0.5, 0.5], ["O", "4i", 0.2619, 0, 0.1553], ["O", "8j", 0.0618, 0.2545, 0.3211]], "relaxed_in": "r²SCAN+U (U = 2.4 eV on Ni and 1.7 eV on Mn)", "starting_structure": "a calculated one from the Alexandria database"}, "values": {"curie_temperature_K": 170, "mean_field_temperature_K": 247, "curie_weiss_temperature_K": 231, "model_keeps_the_order": true, "magnon_bandwidth_meV": 114, "spin_wave_stiffness_meV_Å2": 97, "exchange_stiffness_pJ_per_m": 1.8, "mean_spins_with_what_they_induce_μB": {"Ni": 2.0, "Mn": 3.0}, "chief_couplings": [{"pair": "Ni–Mn", "distance_Å": 3.77, "neighbours": 4, "J_meV": 11.9}, {"pair": "Ni–Mn", "distance_Å": 3.83, "neighbours": 2, "J_meV": 10.4}, {"pair": "Ni–Ni", "distance_Å": 5.3, "neighbours": 2, "J_meV": 0.7}, {"pair": "Ni–Ni", "distance_Å": 5.34, "neighbours": 4, "J_meV": -0.34}, {"pair": "Ni–Ni", "distance_Å": 7.54, "neighbours": 4, "J_meV": -1.9}, {"pair": "Mn–Mn", "distance_Å": 5.3, "neighbours": 2, "J_meV": -1.4}, {"pair": "Mn–Mn", "distance_Å": 5.34, "neighbours": 4, "J_meV": 0.4}]}, "measured": ["Measured on Y2NiMnO6 (P21/c): Curie temperature 81 K (from the magnetisation's slope with temperature, on a polycrystal).", "Measured on Y2NiMnO6 (P21/c): Curie-Weiss temperature 84 K (by magnetic susceptibility, on a polycrystal)."], "ground_state": {"method": "r²SCAN+U", "program": "dft", "energy_above_hull_meV_per_atom": 54, "magnetic_order": "ferromagnetic"}, "notes_on_the_results": {"notes": ["They are fitted to E = −Σ J e·e over pairs of unit vectors, so a positive J favours parallel spins. There are 13 couplings, out to 7.5 Å, which take in those of longer bonds. Of the couplings, 6 are too small to tell from none, and taken as none. The fit has no separate term for 2 bonds within that reach, the shortest at 6.54 Å, so their couplings are either missing or taken in by others. The fit misses the energies by 0.31 meV per spin, where those energies span 68 meV per spin.", "All of one atom's couplings add up to: Ni +60.5, Mn +66.9 meV.", "In the model this order is stable against every small turn, so no spiral, canting or other order lies lower.", "The magnons are from linear spin-wave theory without anisotropy. Their stiffness is the geometric mean of three principal values that run from 82 to 120 meV Å².", "With the same couplings, quantum spins that all had one S would have mean-field and Curie–Weiss temperatures (S + 1)/S times as large as these classical ones. But the model's moments differ in size, and if the real spins do too, no such factor holds.", "The remaining notes are on the crystal's structure and ground state.", "The crystal lies 54 meV per atom above another structure of this formula, one from the Materials Project in space group P2_1/c."]}, "run_times": {"this_property": ["r²SCAN+U single point, 8 runs (20 atoms, spin-polarised): from 6 s (48 k-points) to 23 s (60 k-points) on 16 vCPUs, summing to 1.9 min.", "r²SCAN+U single point, 14 runs (spin-polarised): from 7 s (10 atoms, 72 k-points) to 47 s (20 atoms, 60 k-points) on 4 vCPUs, summing to 4.8 min.", "UppASD, classical Heisenberg Monte Carlo temperature scan with the model's ground state and spin waves (2 spins and 14 couplings per cell, supercells of some thousands of spins): 19 s on 16 vCPUs (Intel Xeon).", "Together these used 55 vCPU-minutes."]}}